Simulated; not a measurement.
{"formula": "MgCd2ZnTe4", "space_group": "I-4", "property": "point defect", "of": {"defect": "Zn vacancy"}, "method": {"name": "HSE06 supercell at one k-point, with the atoms held where r²SCAN+rVV10 left them after a search in PBEsol, and corrected for its size", "program": "VASP 6.6.1, with our DFT code for the band gap and the permittivities, and pydefect 0.10.1 for the correction", "known_error": "This sort of defect wasn't checked systematically, but donors' levels deeper than 0.1 eV were 0.3 eV from measured ones on average, and anion vacancies' 0.5 eV; it binds localised holes less deeply than our study in r²SCAN, by up to 2 eV in the widest gaps."}, "notes": ["Charges from +4 to −2 were calculated, in a supercell of 48 atoms whose images lie 11.9 Å apart. There, at one mean-value k-point, away from Γ, VASP relaxed 29 defect structures with PBEsol, and then, with r²SCAN+rVV10, the best at each charge that the defect held. A relaxation stops, often at its first step in the second functional, once it is predicted to gain under 4 meV more in the first or 8 meV in the second, and that gain is counted. One that runs out of steps may have up to 50 meV left. The size correction (after Kumagai and Oba) uses a static permittivity of 9.5 to 9.6 by axis.", "Only the nearest neighbours are listed, so longer bonds may be left out.", "The remaining notes are on the crystal's structure and ground state.", "The gap in r²SCAN+rVV10 is typically 20 to 30% too narrow, by our tests.", "With spin–orbit coupling a gap in r²SCAN+rVV10 is usually too narrow, so it needn't be nearer the real one than the gap without."], "caution": "Some of these results are doubtful; see the notes after them.", "structure": {"cell": {"a": 6.387, "c": 12.766}, "sites": [["Mg", "2a", 0, 0, 0], ["Cd", "2b", 0, 0, 0.5], ["Cd", "2c", 0, 0.5, 0.25], ["Zn", "2d", 0, 0.5, 0.75], ["Te", "8g", 0.2345, 0.2593, 0.8711]], "relaxed_in": "r²SCAN+rVV10", "starting_structure": "a calculated one from the Open Quantum Materials Database"}, "values": {"host_band_gap_eV": 2.14, "stable_charges": [2, 0, -2], "further_charges_may_be_stable": true, "transition_levels": [{"charges": "+2/0", "above_valence_band_eV": 0.2, "below_conduction_band_eV": 1.94}, {"charges": "0/-2", "above_valence_band_eV": 0.75, "below_conduction_band_eV": 1.39}]}, "ground_state": {"method": "r²SCAN+rVV10", "program": "our DFT code", "energy_above_hull_meV_per_atom": 8, "magnetic_order": "none"}, "notes_on_the_results": {"notes": ["VASP then ran HSE06 on six of the defect's structures and on the perfect cell, with the atoms held. Those are the states that were stable in r²SCAN or might become so, and the hybrid hasn't tested any other charge. The valence-band top is the perfect cell's highest level, moved by r²SCAN's step from its k-point to the true top, and the gap of 2.1 eV is HSE06's by our DFT code. These values leave out spin–orbit coupling, which narrows the ground state's gap by 0.26 eV.", "As the Fermi level rises through the gap, the defect's charge goes from +2 to 0, then −2. (+2/0) lies 0.20 eV above the valence-band top and 1.94 eV below the conduction-band bottom. It takes more than one electron at once, and there the charge +1 lies at most 0.20 eV higher (which is what a free hole adds to the charge of 0), so the size of any negative U isn't known. (0/−2) lies 0.75 eV above the valence-band top and 1.39 eV below the conduction-band bottom. It takes more than one electron at once, but there the charge −1 lies 0.02 eV higher, so near that a negative U isn't shown.", "Counting from the valence-band top, the study from r²SCAN+rVV10's energies, in the same gap, has (+2/0) at 0.10 eV; (0/−1) unsettled at 0.31 eV; (−1/−2) at 0.93 eV. That study's energy at a charge of −1 isn't plain r²SCAN's, whose self-interaction tends to spread a carrier. The trapped hole's energy is taken from its orbital, as calculated in the same structure without that carrier.", "At a charge of −2, its 4 nearest Te (at first 2.64 Å away) move about 0.2 Å inwards. At a charge of 0, its 4 nearest Te (at first 2.64 Å away) move by 0.1 to 0.5 Å inwards, and two Te have formed a bond of 2.84 Å. At a charge of +2, one Te atom nearby moves 1.9 Å towards the site, and then has 2 Te at 2.80 Å and 1 Mg at 3.14 Å.", "With self-interaction taken out, the study in r²SCAN traps a hole 0.93 eV from the valence-band top, at a charge of −1. Methods can differ by half an eV or more on such a carrier, even on one structure.", "At a charge of 0 or above, the vacancy's holes can bond the anions around it in many ways. So further starting structures brought those anions together, or moved one towards the empty site. The most promising new structures, if any, were also relaxed in r²SCAN+rVV10, and count where it finds them clearly lower. A still lower one isn't ruled out. That near the valence-band top, and at so high a charge, (+2/0) may not lie in the gap at all, given the error of the correction for the cell's size.", "These further numbers aren't settled. Another state at a charge of −1 isn't counted, since a carrier has a wide orbital, which in so small a cell gains too much by exchange with itself. If it is counted, then by HSE06's own states, at +3, +2, 0, −1 and −2, (0/−1) lies 0.74 eV above the valence-band top, and (−1/−2) lies 0.76 eV above the valence-band top. The energy of so spread a hole depends on the cell. At its one k-point, the perfect crystal's highest filled level lies 0.10 eV below the valence-band top, and the hole gains up to 0.08 eV by exchange with itself."]}, "run_times": {"this_property": ["Our DFT code, r²SCAN single point, 2 runs (8 atoms): 14 s (128 k-points) and 20 s (32 k-points) on 4 vCPUs.", "Our DFT code, r²SCAN single point with band energies (8 atoms, 32 k-points, bands at 49 k-points): 5 s on 16 vCPUs (AMD EPYC).", "Our DFT code, r²SCAN single point with band energies, 2 runs (8 atoms): 6 s (75 k-points, bands at 4 k-points) and 12 s (32 k-points, bands at 13 k-points) on 4 vCPUs.", "Our DFT code, HSE06 single point with band energies (8 atoms, 32 k-points, bands at 1 k-point): 43 s on 16 vCPUs (Intel Xeon).", "Our DFT code, r²SCAN DFPT Γ-point phonons, permittivity and Born charges with their ground state (8 atoms, 75 k-points, 7×7×7 k-mesh for the density and further k-points of its own for the field's response): 3.4 min on 4 vCPUs (Intel Xeon 6975P-C).", "pydefect, finite-size charge corrections, 43 runs: 1 to 3 s each on 4 vCPUs, summing to 92 s.", "Its runs, timed or not, include those on the perfect crystal, and the semilocal search for the defect's structures."]}}